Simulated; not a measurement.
{"fragment": "CN", "formula": "CN", "face": "Ir(111)", "about": "Part of a network of reactions for the thermal atomic layer deposition of Ir on itself. The slab was cut from the crystal at rev-vdW-DF2's lattice (a = 3.859 Å), and is 11.1 Å thick, with its lowest 67% of atoms held. In rev-vdW-DF2's tests of this slab with Cl, CO and an adatom, a finer k-mesh than the energies' moved an energy of adsorption by up to 0.02 eV (1.0%), a wider cell (where the site was the same) by 0.05 eV (2.3%), and more held layers by 0.06 eV (2.9%), where the percentages are of those energies' mean size.", "method": "Plane-wave PAW DFT. rev-vdW-DF2 made the structures and vibrations, from starts that learned potentials proposed, and r²SCAN+rVV10, optB88-vdW and RPBE are single points on those structures. optB88-vdW is close kin to rev-vdW-DF2, so their agreement shows little, and RPBE has no dispersion, so it binds large fragments too weakly. A star marks what is adsorbed. Each fragment is alone in its cell on a clean face, where a film that grows is crowded and rough. Energies are electronic, with no zero-point energy unless they say so. The slab is Ir96, with its lowest 64 atoms held, in a cell of 1.03 nm² by 27.5 Å, with a dipole correction. Its k-mesh is 2×2 shifted for structures and 3×3 shifted for energies, which are extrapolated from a Gaussian smearing of 0.2 eV. Each energy had a search for lower electronic states. rev-vdW-DF2's also tested for a magnet, and the other methods have spin only where it found one. Free molecules and solids were relaxed in rev-vdW-DF2 too, in cells and meshes of their own, and each method has one cutoff for them and the slab. Atoms count as bonded within 1.22 times the sum of their covalent radii plus 0.1 Å, and hollows of different stacking aren't told apart. Wavenumbers are with the slab held still, so by the reduced mass the stretch of a bond to one of its atoms is too low, by up to about half where that atom is much the lighter.", "search": "The learned potential PET-MAD relaxed 40 starts, which were made by docking it at random sites. It then tried 16 changes to the lowest. Another learned potential relaxed 48 more starts. DFT relaxed 5 of the proposed structures.", "known_errors": ["Against 9 binding energies of H, O and small molecules on Ru, Rh and Ir, derived from measurements, the mean absolute error was 0.33 eV (29% of the mean size) in rev-vdW-DF2, 0.49 (43%) in r²SCAN+rVV10, 0.33 (29%) in optB88-vdW and 0.29 (25%) in RPBE. In rev-vdW-DF2, all of them were too strong. RPBE's error is mostly that of NH₃ and two alkanes, which it binds too weakly or not at all. In rev-vdW-DF2, 7 differences between them of over 0.2 eV (0.61 on average) were 25% off, and 100% had the right sign. So rev-vdW-DF2 missed our pass mark (0.2 eV and 25%, with differences under 50% off and 85% right in sign). Trends between faces are barely tested. No measured case had a halogen, a precursor or a large ligand, or was on Mo or a compound.", "A random 75 early fragments were searched again, about three times as hard and from another seed. In rev-vdW-DF2 that found a state over 0.1 eV lower (3% of a mean formation energy) in 6 of them, by at most 0.8 eV. The larger ones among them had had about 50 to 65 starts on PET-MAD, where later ones have 112."], "formation_energy_eV": {"reaction": "CH4(g) + NH3(g) → CN* + 3.5 H2(g)", "rev-vdW-DF2": 2.4, "r²SCAN+rVV10": 2.53, "optB88-vdW": 2.34, "RPBE": 2.92, "range": "0.58 eV, 23% of their mean size (0.19 eV without RPBE)", "signs": "agree"}, "in_rev-vdW-DF2": {"bonded": "C to 2 Ir; N to 1 Ir", "bonds_to_the_slab_Å": {"C1–Ir(s)": [1.95, 2.28], "N2–Ir(s)": [2.34]}, "own_bonds_Å": {"C1–N2": 1.21}, "bader_charge_e": -0.5, "bader_charges_e": {"C1": 0.6, "N2": -1.09}, "work_function_eV": {"clean": 5.75, "with_it": 6.03}, "d_band_centre_of_the_bonded_atoms_when_clean_eV": -2.13, "largest_move_of_a_slab_atom_Å": 0.11, "wavenumbers_cm-1": "74 189 294 311 467 1837", "poses_and_their_eV_above_it_on_the_structures_mesh": [["C to 2 Ir; N to 1 Ir", 0.0], ["C to 3 Ir; N to 2 Ir", 0.0], ["C to 3 Ir; N to 1 Ir", 0.08], ["C to 1 Ir", 0.15], ["C to 3 Ir", 0.17]], "structure_Å": "C1 0.00 0.00 1.64; N2 -0.50 -0.87 2.31; Ir(s) -0.75 -1.46 0.06; Ir(s) 0.66 0.99 0.10"}, "run_times": ["a search for a fragment's poses with the learned potential PET-MAD (98 atoms): 152 s on 16 vCPUs (AMD EPYC).", "relaxations with a learned potential, and not DFT (98 atoms): 7 s on one shared H100.", "rev-vdW-DF2 relaxation of a slab, 6 runs (96 to 98 atoms): 58 to 188 s each on 16 vCPUs (AMD EPYC).", "rev-vdW-DF2 single point on a slab, with a search for lower electronic states, 4 runs (96 to 98 atoms): 30 to 853 s each on 16 vCPUs (AMD EPYC).", "r²SCAN+rVV10 single point on a slab, with a search for lower electronic states, 2 runs (96 to 98 atoms): 206 to 394 s each on 16 vCPUs (AMD EPYC).", "optB88-vdW single point on a slab, with a search for lower electronic states, 2 runs (96 to 98 atoms): 52 to 104 s each on 16 vCPUs (AMD EPYC).", "RPBE single point on a slab, with a search for lower electronic states, 2 runs (96 to 98 atoms): 39 to 71 s each on 16 vCPUs (AMD EPYC).", "rev-vdW-DF2 force constants of an adsorbate by finite differences in the DFT code (98 atoms): 376 s on 16 vCPUs (AMD EPYC)."]}